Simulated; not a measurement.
{"film": "NiAl", "face": "NiAl(100)", "precursor": "NiCl2", "co_reactants": ["Al(CH3)3", "H2"], "about": "A calculated cycle of thermal atomic layer deposition (ALD), in growth on one face of the film itself, so it says nothing of nucleation on another material. Its values are calculated, and use a measurement only where they say so. The precursor and the process may never have been tried, and volatility wasn't calculated. * marks an adsorbed species, (g) a gas and (s) a solid. Formulas show which atoms are joined, and no multiple bonds.", "caveat": "In rev-vdW-DF2's tests of this slab with Cl, CO and an adatom, a finer k-mesh than the energies' moved an energy of adsorption by up to 0.02 eV (1.4%), a wider cell (where the site was the same) by 0.007 eV (0.4%), and more held layers by 0.03 eV (1.9%), where the percentages are of those energies' mean size.", "series": ["Thermal ALD on NiAl(100) with Al(CH3)3 and then H2, in which the metal's precursor changes", "Thermal ALD on NiAl(100) from NiCl2, in which the co-reactant changes", "Thermal ALD from NiCl2 and Al(CH3)3 and then H2, in which the film or its face changes"], "conditions": "NiCl2 at 10 Pa for 2 s, then Al(CH3)3 at 100 Pa for 10 s, then H2 at 100 Pa for 10 s, each followed by 5 s in vacuum. Single NiCl2 units are in equilibrium with larger molecules, which are taken to land as such units with no barrier. Single Al(CH3)3 units are in equilibrium with larger molecules, which are taken to land as such units with no barrier.", "method": {"slab": "The slab was cut from the crystal at rev-vdW-DF2's lattice (a = 2.881 Å), and is 8.6 Å thick, with its lowest 57% of atoms held and Al outermost. In rev-vdW-DF2 its surface energy is 26% above that of the lowest face that was tried, (110), at chemical potentials midway between those of the film's equilibria with its two neighbouring solids.", "dft": "Plane-wave PAW DFT in our DFT code. Each adsorbed fragment and each step was calculated alone on a slab about 11 to 14 Å wide. Learned potentials proposed poses and paths, and rev-vdW-DF2 gave the structures and the adsorbates' harmonic vibrations. r²SCAN+rVV10, optB88-vdW and RPBE are single points on those. optB88-vdW is close kin to rev-vdW-DF2, so their agreement shows little. RPBE has no dispersion, and can leave a molecule unbound on those structures, which acts as a false barrier to its landing, so its kinetics means little for bulky precursors.", "network": "The steps were listed by rule: the loss of each ligand, the scissions of small fragments, chosen transfers of H and of ligands, and the ways to volatile products. A step outside that list may be faster. A metal complex or silane that any of our cycles doses is taken only in the pose in which it lands, even where a step makes it on the face. Some have a form that is lower by 0.2 to about 2 eV, so such a step can be far too slow. No step here joins C* to C2*, which can matter. The co-reactant by itself runs on all this cycle's steps, which depend on the precursor's ligands, so its own deposit, and whether growth counts as self-limited, can differ greatly between cycles on one face.", "rates": "Harmonic transition-state theory, on the adsorbates' own modes less a saddle's lowest, with those under 50 cm⁻¹ raised to that, and ideal gases with their full entropy. There's no tunnelling, and equivalent paths count once. Diffusion and a molecule's landing in its adsorbed state are assumed to have no barrier. An atom joins or leaves a solid, with no barrier, as a bare adatom. On a flat face a lone one usually lies well above the solid, so the last ligand may leave more easily at a real step or island. A metal atom can also do so with one of the face's O, as at a kink, and in a further run with one halogen. Either can give etching, which may or may not be real. Where DFT's layers of a compound film's own elements, or of Al or Zn, gather into islands, atoms also pass straight between those and the solids, which can speed etching as well as growth, though a step's values are a lone adatom's. Other atoms first have to leave theirs.", "simulation": "Our own mean-field rate equations, with 15 sites a nm² and nothing fitted to measurements, ran from the clean face for up to 100 cycles. Residues can go on building up for thousands, so even a growth that isn't marked as still changing may later fall, or stop. By-products never return, one with a metal, Si or B but no C or H leaves no faster than its vapour pressure in that functional allows (where it isn't also a reactant, and the calculated solids and 100 Pa of O2 can make it up; RPBE's is often many powers of ten above the others', and can give false etching), and the face keeps its structure. In a cycle, residues stay on top and block the face, and a solid that their chemical potentials favour is only noted. The precursor was also run by itself, on the steps that all its cycles on this face share, and once more with its metal's carbides, nitrides, oxides and phosphides free to grow and one atomic layer of the film within reach. Any carbon of its own can also become graphite, with no barrier, in a third such run, and in no other. In those three its own O, and its N except on a nitride, are crowded as its other fragments are. No other solid has a surface of its own, so the model can miss the growth of an oxide that ends a real window. The cycles ended sooner only where they repeated exactly, or were very slow to integrate. Any others are marked as still changing if their deposit varied by over 5% plus 0.005 atoms a nm² in the last 30, unless they swing. A swing's mean can depend on the time steps. The metal and each calculated compound of the film's two elements can grow, with no barrier to nucleation or to mixing, though a bare metal atom reaches a compound only through its pure solid, and one atomic layer of the earlier film can react in each cycle, or in the whole of a reactant's run by itself. Many windows rest on that depth. Bare foreign adatoms that are under 1e-20 a site name no solid, unless the face also holds islands of them, or bare carbon chains.", "crowding": "A fragment's binding weakens as in DFT's layers of it, or of one with the same two or more atoms other than H, and steeply beyond the densest, which a small cell can make too sharp for a large ligand. Any other, and NH3, is raised by the layer's spreading pressure times its van der Waals footprint, and if it's volatile by at most its binding. Any attraction in DFT's layers is left out, unless single atoms gather into islands. A gas with a calculated vapour pressure counts as volatile above 1e-4 Pa, a sharp switch that can itself start or stop the growth. Only this cycle's own layers lend their curves, so another cycle on this face may crowd the same fragment differently. A molecule that may lie on top of the layer takes almost no room, so one that evaporates slowly can pile up past a layer. A metal complex's saddle is raised as its reactants are, and any other by the mean of its two sides. There are no hydrogen bonds between unlike species, so NH3 and H2O are hindered too much. In 5678 of our rev-vdW-DF2 calculations of a fragment or a saddle in a layer of another, made after this rule was chosen, the mean rise was 0.52 eV, and 0.80 eV by this rule, whose mean error was 0.50 eV (77% of the rises' mean size). 40% of those layers were of O, CO, Cl or F, and 75% on pure metals. A full layer can jam, since a step's products need their whole size in it, which can give a false lack of growth. Growth can be very sensitive to those sizes: making one residue 7% smaller cut one cycle's a hundredfold, and giving fragments that differ only in H their own sizes, in place of one, moved some onsets by over 200 K, in several functionals alike. The model also assumes that H crowds only H, that bare metal atoms crowd only each other, that a co-reactant's own O, N, halogen, Si, B, Al or Zn species crowd only each other (but for O beside a halide or oxide precursor), and that all the rest crowd each other. In DFT's layers those groups do crowd each other. The assumption stands in for a real layer's defects and for reactions on top of it, so the groups' amounts can add up to more than a real face holds. One further run has a single group."}, "checks_against_measurements": ["This model missed our pass mark against published processes (70% of each outcome right, and temperatures within 50 K, better than guessing their median and 75% in order). So did an earlier version, whose cases guided its changes. It ran at its own doses, on flat faces, and is fitted to no case, but wasn't built blind to any. Growth counted, self-limited or not, at any temperature that the paper tried, unless one foreign solid stayed favoured. The figures are rev-vdW-DF2's. Its new cases are too few for a pass. Of 6 processes that grew the metal, it grew it in 3, but all of those are just old cases with one more dose. In 6 that grew an oxide or a nitride, it grew no metal, but nothing else either. For 7 precursors, its temperatures of decomposition were a mean 219 K from the published ones (42% of the absolute temperature; +162 K with its sign), or 120 K (23%; +40 K) if their carbon can become graphite, against 85 K for guessing their median. Many of the published ones are only upper bounds, and one is disputed. On the old cases, which are no test of the changes, it grew the metal in 19 of the 24 that did (RPBE in 4, and rev-vdW-DF2 in 2 if every adsorbate crowds every other), and wrongly in 3 of the 11 that didn't. It was off by 78 K (16%; +58 K) in 18 lowest reported temperatures of growth, against 47 K for guessing, and by 267 K (50%; +255 K) in 8 of decomposition, or 126 K (24%; +37 K) with graphite, against 86 K. Temperatures outside 50 to 650 °C count as those ends, and without graphite 9 of the 15 precursors didn't decompose below 650 °C. Most of the processes that grew the metal burn the ligands of Ru, Rh or Ir, and none confirms the model's growth from a chloride, or of a silicide or an aluminide.", "The model also missed our pass mark on published processes for Co, Cu, Ni, Pt, W and four nitrides, with no silicide or aluminide among them. They were listed beforehand, but the model was then changed after runs on closely related cycles, and a few weren't calculated. In rev-vdW-DF2 it grew the metal in 13 of 15 that did (7 if every adsorbate crowds every other, and 4 in RPBE), though two of those were only a Cu precursor's own decomposition. The count stayed at 13 until more of nitrogen's steps were added, which made it 14, but that came after these results had been seen, so the gain is no test. It grew the metal in just 2 of 12 more that had been set aside as poorer tests. It grew a conducting nitride in 2 of 10 that did, and only from 450 °C. Of 28 that gave an oxide, another nitride or nothing, it wrongly grew the conductor in 11 (4 with that crowding), and nothing in 14. With O₂ or O₃ as the only co-reactant, all 12 processes of Co, Cu, Ni and W really gave oxides, but it gave the metal in 7. It was off by a mean 122 K (23% of the absolute temperature; +89 K with its sign) in 11 lowest reported temperatures of growth, most of all on the nitrides, against 79 K for guessing their median. In 11 temperatures of decomposition, many only bounds and none on Cu or Ni, it was off by 264 K (51%; +264 K), or 135 K (26%; +84 K) with graphite, against 66 K. Those figures count as 650 °C the 2 that didn't grow below that, and the 7 that didn't decompose (1 with graphite).", "Against the tabulated enthalpies of 26 whole reactions of 12 precursors (halides, carbonyls and RuO₄), for each molecule of precursor, the mean absolute error was 1.57 eV (47% of the mean size) in rev-vdW-DF2, 1.59 (47%) in r²SCAN+rVV10, 1.94 (57%) in optB88-vdW and 1.76 (52%) in RPBE. Every one was too far uphill in every method, so the methods' spread doesn't show this error. VASP repeated three of them in all but RPBE, and was a further 0.05 to 0.36 eV uphill (2% to 13% of the error). In rev-vdW-DF2, 93 differences between them of over 0.3 eV (5.1 on average) were 15% off, and 95% had the right sign. So rev-vdW-DF2 missed our pass mark (0.5 eV and 15%). For 3 that burn two precursors' ligands, the mean absolute error was 5.53 eV (8.9% of the mean size) in rev-vdW-DF2, 4.46 (7.1%) in r²SCAN+rVV10, 5.67 (9.1%) in optB88-vdW and 4.88 (7.8%) in RPBE. So rev-vdW-DF2 missed our pass mark (the same).", "Against 15 barriers of small molecules on Ru, Rh, Ir and NiAl, derived from measurements (three are those of functionals that match molecular beams, one of them RPBE), the mean absolute error was 0.41 eV (46% of the mean size) in rev-vdW-DF2, 0.50 (55%) in r²SCAN+rVV10, 0.35 (39%) in optB88-vdW and 0.16 (18%) in RPBE. On average rev-vdW-DF2 put the 7 from the gas 0.56 eV (77%) too low, the 5 splittings on the surface 0.29 eV (31%) too low and the 3 recombinations 0.28 eV (22%) too high. In rev-vdW-DF2, 29 differences between them of over 0.2 eV (0.87 on average) were 58% off, and 86% had the right sign. So rev-vdW-DF2 missed our pass mark (0.2 eV and 25%, with differences under 50% off and 85% right in sign). RPBE met it. Trends between faces are barely tested. No measured case had a halogen, a precursor or a large ligand, or was on Mo or a silicide.", "Against 9 binding energies of H, O and small molecules on Ru, Rh and Ir, derived from measurements, the mean absolute error was 0.33 eV (29% of the mean size) in rev-vdW-DF2, 0.49 (43%) in r²SCAN+rVV10, 0.33 (29%) in optB88-vdW and 0.29 (25%) in RPBE. In rev-vdW-DF2, all of them were too strong. RPBE's error is mostly that of NH₃ and two alkanes, which it binds too weakly or not at all. In rev-vdW-DF2, 7 differences between them of over 0.2 eV (0.61 on average) were 25% off, and 100% had the right sign. So rev-vdW-DF2 missed our pass mark (0.2 eV and 25%, with differences under 50% off and 85% right in sign). Trends between faces are barely tested. No measured case had a halogen, a precursor or a large ligand, or was on Mo or a compound."], "this_network": {"fragments": 45, "steps": {"with a saddle": 62, "with no saddle on their lowest proposed path": 1, "with an estimated top": 6, "dropped, since a fragment of theirs falls apart by itself": 2, "left out for want of a value": 1}, "layers": 11, "left_out": ["AlCl* + H* → Al* + HCl*"]}, "how_steps_are_given": "Each functional's list is the reaction energy and the barrier (electronic, in eV), and log10 of the rate constant per second at 200, 300 and 400 °C. All are for the bare face, and count from reactants that lie apart, so crowding changes them. A rate is the constant times each reactant's coverage, and a landing's is for one site at its dose's pressure. The bonds and the prefactor are rev-vdW-DF2's, and the prefactor goes with the electronic barrier at 300 °C. The lists of fastest steps rank only scissions, chosen transfers and desorption, and not additions or most other reverse steps, which may be faster.", "cycle": {"simulation": "rev-vdW-DF2's at 300 °C", "outcome": "self-limited growth; a dose converts or removes nearly all of the main solid within reach, so the amounts may depend on that assumed depth", "its last cycle's balance for each Ni atom, to two figures, without traces but with side reactions, which an endless supply of gas can make huge": "2.5 Al(CH3)3(g) + 0.069 [NiCl2]2(g) + 0.86 NiCl2(g) → 0.99 NiAl(s) + 1.2 Al(CH3)2Cl(g) + 0.15 Al(CH3)Cl2(g) + 0.16 AlCl3(g) + 0.38 C2H4(g) + 0.34 H2(g) + 4.1 CH3(g) + 0.1 CH4(g)", "route": "One closed route along that cycle's net flows, for one unit of NiAl. Others run beside it, so its net reaction needn't be the balance. On balance this route takes up no H2.", "net": {"reaction": "3 Al(CH3)3(g) + NiCl2(g) → NiAl(s) + 2 Al(CH3)2Cl(g) + 5 CH3(g)", "electronic energy, and free energy at 200, 300 and 400 °C with each gas at 1 bar, in eV": {"rev-vdW-DF2": [3.82, 1.63, 1.25, 0.88], "r²SCAN+rVV10": [3.23, 1.04, 0.66, 0.29], "optB88-vdW": [3.86, 1.67, 1.3, 0.93], "RPBE": [3.81, 1.62, 1.25, 0.88]}, "agreement": "The functionals agree on the sign at 300 °C, where they differ by up to 0.64 eV, or 57% of its mean size.", "by_other_methods": {"about": "Enthalpy at 298 K, partly from measurement. The gases and the solid's free atoms are in each method, in Gaussians, with rev-vdW-DF2's vibrations. The atoms condense by their elements' measured enthalpies of sublimation (CRC Handbook, 2000), and a compound forms from its elements in rev-vdW-DF2. It has no spin–orbit coupling, whose lowering of a heavy atom would put deposition further downhill. No rate or simulation uses it. Against the tabulated enthalpies of 12 reductions of gaseous halides and oxides by H₂, the mean absolute error was 0.46 eV (20% of the mean size) in ωB97M-V, 0.55 (23%) in ωB97M(2) and 0.35 (15%) in CCSD(T). So ωB97M-V missed our pass mark (0.5 eV and 15%). On the 26 reactions by which the slabs' methods were checked, the mean absolute error was 0.72 eV (21% of the mean size) in ωB97M-V, 0.85 (25%) in ωB97M(2) and 0.32 (9.4%) in CCSD(T). On the 3 that burn ligands, the mean absolute error was 1.68 eV (2.7% of the mean size) in ωB97M-V, 1.68 (2.7%) in ωB97M(2) and 0.32 (2.1%) in CCSD(T) (on the 1 that gave a value). No scored case had Rh or Ir. The double hybrid ωB97M(2) can break down on Ni and Co complexes: it gives 4.0 eV for Ni(CO)4 → Ni + 4 CO, over twice CCSD(T)'s 1.9. No scored case had Co.", "enthalpy_at_25_°C_eV": {"CCSD(T)": 3.52, "ωB97M-V": 3.82, "ωB97M(2)": 4.01}}}, "doses": [{"dose": "NiCl2", "sum": "NiCl2(g) → Ni* + 2 Cl*", "steps": [{"step": "NiCl2(g) → NiCl2*", "rev-vdW-DF2": [-5.54, 0.0, 3.4], "r²SCAN+rVV10": [0.0], "optB88-vdW": [-5.55, 0.0, 3.5], "RPBE": [-4.45, 0.0, 3.9]}, {"step": "NiCl2* → NiCl* + Cl*", "rev-vdW-DF2": [-0.15, 0.16, 10.9, 11.2, 11.5], "r²SCAN+rVV10": [-0.08, 0.22, 10.3, 10.8, 11.0], "optB88-vdW": [-0.17, 0.16, 11.0, 11.3, 11.5], "RPBE": [-0.2, 0.15, 11.1, 11.3, 11.5], "bonds_at_the_saddle": "Ni–Cl 2.92 Å", "log10_prefactor": 12.7}, {"step": "NiCl* → Ni* + Cl*", "rev-vdW-DF2": [-0.03, 0.32, 9.2, 9.8, 10.2], "r²SCAN+rVV10": [0.07, 0.41, 8.3, 9.0, 9.5], "optB88-vdW": [-0.06, 0.31, 9.3, 9.9, 10.3], "RPBE": [-0.04, 0.34, 9.0, 9.6, 10.1], "bonds_at_the_saddle": "Ni–Cl 2.93 Å", "log10_prefactor": 12.6}]}, {"dose": "Al(CH3)3", "sum": "3 Al(CH3)3(g) + Ni* + 2 Cl* → NiAl(s) + 2 Al(CH3)2Cl(g) + 5 CH3(g)", "steps": [{"step": "Al(CH3)3(g) → Al(CH3)3*", "times": "3", "rev-vdW-DF2": [-1.49, 0.0, 5.0, 4.9, 4.9], "r²SCAN+rVV10": [-1.74, 0.0, 5.0, 4.9, 4.9], "optB88-vdW": [-1.47, 0.0, 5.0, 4.9, 4.9], "RPBE": [-0.5, 0.0, 3.9, 2.8]}, {"step": "Al(CH3)3* → Al(CH3)2* + CH3*, with no saddle by assumption", "times": "3", "note": "Many starts of Al(CH3)3* fell apart as they relaxed on the learned potential PET-MAD, so the simulation lets it split and rejoin with no saddle, beside any path that has one. DFT didn't test that.", "reaction_energy_eV": {"rev-vdW-DF2": -0.74, "r²SCAN+rVV10": -0.69, "optB88-vdW": -0.77, "RPBE": -0.96}}, {"step": "Al(CH3)2* → Al(CH3)* + CH3*", "rev-vdW-DF2": [-0.82, 0.06, 11.9, 12.0, 12.1], "r²SCAN+rVV10": [-0.79, 0.16, 10.8, 11.1, 11.3], "optB88-vdW": [-0.89, 0.01, 12.4, 12.4, 12.4], "RPBE": [-0.97, 0.07, 11.7, 11.9, 12.0], "bonds_at_the_saddle": "Al–C 2.98 Å", "log10_prefactor": 12.5}, {"step": "Al(CH3)2* + Cl* → Al(CH3)2Cl*", "times": "2", "rev-vdW-DF2": [0.19, 0.35, 8.8, 9.5, 9.9], "r²SCAN+rVV10": [0.22, 0.42, 8.1, 8.8, 9.4], "optB88-vdW": [0.14, 0.31, 9.3, 9.8, 10.2], "RPBE": [0.27, 0.41, 8.2, 8.9, 9.5], "bonds_at_the_saddle": "Al–Cl 3.12 Å", "log10_prefactor": 12.5}, {"step": "Al(CH3)2Cl* → Al(CH3)2Cl(g)", "times": "2", "rev-vdW-DF2": [1.97, 1.97, -2.6, 0.9, 3.4], "r²SCAN+rVV10": [2.16, 2.16, -4.6, -0.7, 2.0], "optB88-vdW": [2.01, 2.01, -3.0, 0.6, 3.1], "RPBE": [1.07, 1.07, 7.0, 8.8, 10.1], "log10_prefactor": 18.2}, {"step": "Al(CH3)* → Al* + CH3*", "note": "Its top isn't a converged saddle, but is held where a learned potential's was.", "rev-vdW-DF2": [-0.22, 0.78, 3.4, 4.8, 5.8], "r²SCAN+rVV10": [-0.27, 0.82, 3.0, 4.5, 5.5], "optB88-vdW": [-0.23, 0.81, 3.1, 4.6, 5.6], "RPBE": [0.01, 1.11, 0.0, 2.0, 3.4], "log10_prefactor": 11.7}, {"step": "CH3* → CH3(g)", "times": "5", "rev-vdW-DF2": [2.71, 2.71, -12.1, -7.3, -4.0], "r²SCAN+rVV10": [2.61, 2.61, -11.1, -6.5, -3.3], "optB88-vdW": [2.72, 2.72, -12.2, -7.4, -4.1], "RPBE": [2.31, 2.31, -7.9, -3.9, -1.0], "log10_prefactor": 16.5}, {"step": "Ni* → Ni(s)", "reaction_energy_eV": {"rev-vdW-DF2": 0.21, "r²SCAN+rVV10": -0.05, "optB88-vdW": 0.28, "RPBE": 0.38}}, {"step": "2/3 Ni(s) + Al* → 1/3 Ni2Al3(s)", "times": "3/2", "reaction_energy_eV": {"rev-vdW-DF2": -0.52, "r²SCAN+rVV10": -0.55, "optB88-vdW": -0.47, "RPBE": -0.51}}, {"step": "Ni2Al3(s) → 2 NiAl(s) + Al*", "times": "1/2", "reaction_energy_eV": {"rev-vdW-DF2": -0.03, "r²SCAN+rVV10": -0.02, "optB88-vdW": 0.0, "RPBE": -0.05}}]}]}, "competing_reactions": {"fastest_steps_of_each_reactant_and_ligand": {"NiCl2*": [{"step": "Al(CH3)3* + NiCl2* → Al(CH3)3Cl* + NiCl*", "note": "Its top isn't a converged saddle, but is held where a learned potential's was. In DFT further bonds parted beyond its top.", "rev-vdW-DF2": [0.07, 0.21, 10.9, 11.3, 11.6], "r²SCAN+rVV10": [0.16, 0.3, 10.0, 10.6, 10.9], "optB88-vdW": [0.03, 0.2, 11.0, 11.4, 11.7], "RPBE": [0.13, 0.33, 9.7, 10.3, 10.7], "log10_prefactor": 13.2}, {"step": "NiCl2* → NiCl* + Cl*", "values": "as above"}, {"step": "Al(CH3)2* + NiCl2* → Al(CH3)2Cl* + NiCl*", "note": "In DFT further bonds parted beyond its top.", "rev-vdW-DF2": [0.03, 0.43, 7.9, 8.7, 9.3], "r²SCAN+rVV10": [0.15, 0.53, 6.8, 7.8, 8.5], "optB88-vdW": [-0.03, 0.4, 8.2, 9.0, 9.5], "RPBE": [0.06, 0.55, 6.6, 7.7, 8.4], "bonds_at_the_saddle": "Ni–Cl 3.26 Å, Al–Cl 4.01 Å", "log10_prefactor": 12.5}, {"step": "NiCl2* → NiCl2(g)", "rev-vdW-DF2": [5.54, 5.54, -41.1, -30.9, -23.8], "r²SCAN+rVV10": [-39.3, -29.5, -22.6], "optB88-vdW": [5.55, 5.55, -41.2, -31.0, -23.9], "RPBE": [4.45, 4.45, -29.5, -21.4, -15.7], "log10_prefactor": 17.7}], "Al(CH3)3*": [{"step": "Al(CH3)3* → Al(CH3)2* + CH3*", "rev-vdW-DF2": [-0.74, 0.01, 12.4, 12.4, 12.4], "r²SCAN+rVV10": [-0.69, 0.13, 11.2, 11.4, 11.6], "optB88-vdW": [-0.77, 0.0, 12.7, 12.6, 12.6], "RPBE": [-0.96, 0.0, 13.0, 12.9, 12.9], "bonds_at_the_saddle": "Al–C 3.02 Å", "log10_prefactor": 12.5}, {"step": "Al(CH3)3* + NiCl2* → Al(CH3)3Cl* + NiCl*", "values": "as above"}, {"step": "Al(CH3)3* → Al(CH3)3(g)", "rev-vdW-DF2": [1.49, 1.49, 3.5, 6.1, 7.9], "r²SCAN+rVV10": [1.74, 1.74, 0.9, 3.9, 6.0], "optB88-vdW": [1.47, 1.47, 3.7, 6.2, 8.0], "RPBE": [0.5, 0.5, 13.0, 13.1, 13.1], "log10_prefactor": 19.2}], "H2*": [{"step": "H2* → H2(g)", "rev-vdW-DF2": [0.04, 0.04, 11.3, 11.2, 11.1], "r²SCAN+rVV10": [0.03, 0.03, 11.4, 11.3, 11.2], "optB88-vdW": [0.05, 0.05, 11.2, 11.1, 11.0], "RPBE": [0.0, 0.0, 11.7, 11.5, 11.4], "log10_prefactor": 11.5}, {"step": "H2* → 2 H*", "rev-vdW-DF2": [-1.0, 0.2, 8.2, 8.5, 8.6], "r²SCAN+rVV10": [-1.13, 0.22, 7.9, 8.3, 8.5], "optB88-vdW": [-1.07, 0.22, 8.0, 8.3, 8.5], "RPBE": [-0.84, 0.32, 6.9, 7.4, 7.7], "bonds_at_the_saddle": "H–H 0.83 Å", "log10_prefactor": 10.2}, {"step": "H2* + Cl* → Cl* + 2 H*", "note": "Its top isn't a converged saddle, but is held where a learned potential's was. No minimum was found for HCl*, whose pieces stand for it.", "rev-vdW-DF2": [-1.0, 1.53, -5.9, -3.1, -1.2], "r²SCAN+rVV10": [-1.13, 1.59, -6.5, -3.7, -1.7], "optB88-vdW": [-1.07, 1.57, -6.3, -3.5, -1.5], "RPBE": [-0.84, 1.5, -5.5, -2.9, -1.0], "log10_prefactor": 10.3}], "CH3*": [{"step": "CH3* → CH2* + H*", "rev-vdW-DF2": [-0.2, 1.3, -0.3, 1.8, 3.4], "r²SCAN+rVV10": [-0.18, 1.35, -0.9, 1.4, 2.9], "optB88-vdW": [-0.26, 1.34, -0.7, 1.5, 3.0], "RPBE": [-0.08, 1.41, -1.5, 0.8, 2.5], "bonds_at_the_saddle": "C–H 1.59 Å", "log10_prefactor": 13.2}, {"step": "CH3* → CH3(g)", "values": "as above"}]}, "the_precursor_alone": {"about": "One dose and purge of the precursor on the clean face at 400 °C, in rev-vdW-DF2's simulation.", "gases_given_off_less_taken_up_per_nm2": {"NiCl2(g)": -22, "Cl2(g)": 7.1, "AlCl3(g)": 4.1, "[NiCl2]2(g)": -0.071}, "left_on_each_nm2": {"Ni*": 12, "Cl*": 6.5, "AlCl3*": 3.1, "NiCl2*": 0.98}, "doubt": "For its gases to leave at 400 °C, the model's crowding has to weaken their binding: Cl2's by at least 3.6 eV. On a real face they may stay, or react in another way.", "one_of_its_routes": "NiCl2(g) → Ni(s) + Cl2(g)", "steps": [{"step": "NiCl2(g) → NiCl2*", "values": "as above"}, {"step": "NiCl2* → NiCl* + Cl*", "values": "as above"}, {"step": "NiCl* → Ni* + Cl*", "values": "as above"}, {"step": "2 Cl* → Cl2(g)", "note": "No minimum was found for Cl2*, whose pieces stand for it.", "rev-vdW-DF2": [5.8, 5.8, -45.7, -35.1, -27.7], "r²SCAN+rVV10": [6.28, 6.28, -50.9, -39.3, -31.3], "optB88-vdW": [5.9, 5.9, -46.8, -36.0, -28.4], "RPBE": [5.17, 5.17, -39.0, -29.6, -23.0], "log10_prefactor": 15.9}, {"step": "Ni* → Ni(s)", "values": "as above"}]}, "by_thermodynamics": {"about": "Each reactant's most favourable overall reaction by itself or with the film, whatever its rate, among the calculated solids and this network's gases, by rev-vdW-DF2's free energy at 300 °C.", "NiCl2": {"reaction": "19/6 NiAl(s) + NiCl2(g) → 5/6 Ni5Al3(s) + 2/3 AlCl3(s)", "electronic energy, and free energy at 200, 300 and 400 °C with each gas at 1 bar, in eV": {"rev-vdW-DF2": [-3.9, -2.82, -2.61, -2.4], "r²SCAN+rVV10": [-3.54, -2.46, -2.25, -2.04], "optB88-vdW": [-4.05, -2.97, -2.76, -2.55], "RPBE": [-2.56, -1.48, -1.27, -1.06]}, "agreement": "The functionals agree on the sign at 300 °C, where they differ by up to 1.49 eV, or 67% of its mean size."}, "Al(CH3)3": {"reaction": "2 NiAl(s) + Al(CH3)3(g) → Ni2Al3(s) + 3/4 C(s) + 9/4 CH4(g)", "electronic energy, and free energy at 200, 300 and 400 °C with each gas at 1 bar, in eV": {"rev-vdW-DF2": [-1.76, -2.04, -2.1, -2.16], "r²SCAN+rVV10": [-1.78, -2.06, -2.12, -2.18], "optB88-vdW": [-1.71, -1.98, -2.04, -2.1], "RPBE": [-1.58, -1.86, -1.92, -1.98]}, "agreement": "The functionals agree on the sign at 300 °C, where they differ by up to 0.20 eV, or 10% of its mean size."}, "H2": "none"}, "decomposition_in_the_gas": {"method": "Single points in Gaussian bases in our DFT code, on PBE0-D3(BJ) structures, for the single steps that a search with the learned potential OrbMol-v2 found likeliest. Saddles have transition-state theory's rates, and bonds that break without one a ceiling, from rejoining at every collision. The rates are for 10 Pa of the vapour in 100 Pa of N2, and are forward ones alone, so less is lost where the products rejoin. Surfaces, chains and routes of several steps aren't counted, and can be far faster. Against 5 measured rates of silanes' and aluminium alkyls' eliminations at high pressure, the rates were off by a mean factor of 18.1 in ωB97M-V, 19.8 in PBE0-D3(BJ) and 86.0 in r²SCAN-D4. As free-energy barriers, in ωB97M-V, 8 differences between them of over 0.2 eV (0.68 on average) were 29% off, and 100% had the right sign. So ωB97M-V missed our pass mark (tenfold, with differences under 50% off and 85% right in sign). No transition metal's rate was checked, nor the slowing at low pressure. These rates aren't in the simulation.", "NiCl2": {"fastest_at_400_°C": "NiCl2 → NiCl + Cl", "doubts": ["These are the rates of the route through single NiCl2 alone, and neither the vapour's rate nor a ceiling on it: at 300 °C it's mostly oligomers, which may decompose far faster by themselves."], "log10 of the calculated channels' forward rate per second at 200, 300 and 400 °C": {"ωB97M-V": [-29.8, -21.9, -16.8], "PBE0-D3(BJ)": [-31.4, -23.2, -17.9], "r²SCAN-D4": [-35.1, -26.2, -20.6], "ωB97M(2)": [-28.6, -20.9, -16.0], "CCSD(T)": [-32.5, -24.1, -18.7]}, "notes_on_the_results": {"doubts": ["The splitting of Ni2Cl4 isn't counted as decomposition. In ωB97M-V, under 0.1% of the formula units in 10 Pa are single NiCl2 at 100 °C, and 96.7% at 400 °C. The total lacks their reactions with each other, and the oligomers' own channels."]}}, "Al(CH3)3": {"fastest_at_400_°C": "Al(CH3)3 → Al(CH3)2 + CH3", "log10 of a ceiling on the calculated channels' forward rate per second at 200, 300 and 400 °C": {"ωB97M-V": [-21.6, -14.8, -9.9], "PBE0-D3(BJ)": [-18.9, -12.6, -8.1], "r²SCAN-D4": [-17.6, -11.4, -7.1], "ωB97M(2)": [-21.1, -14.3, -9.6], "CCSD(T)": [-20.3, -13.7, -9.0]}}, "H2": {"fastest_at_400_°C": "H2 → 2 H", "log10 of a ceiling on the calculated channels' forward rate per second at 200, 300 and 400 °C": {"ωB97M-V": [-39.8, -31.6, -25.8], "PBE0-D3(BJ)": [-38.0, -30.1, -24.5], "r²SCAN-D4": [-39.4, -31.3, -25.6], "ωB97M(2)": [-39.8, -31.6, -25.8], "CCSD(T)": [-40.2, -31.9, -26.1]}}}}, "simulated_growth": {"about": "Simulated every 25 °C. Growth is the metal's atoms a nm² in the last cycle, and counts from 0.15. It's unlimited, as in chemical vapour deposition, if it's over 30 or if a dose of the precursor by itself still deposits over a quarter as much after 200 to 1,900 s of it, on the shared steps, which lack any traps or routes that this cycle's add. That deposit may then still be changing, by tenfold or more. What one reactant deposits otherwise is named at about that share, and etching is a net loss of the metal. Such rates assume an endless supply of gas. Self-limited growth needn't be saturated, since the cycle may clear the residues that stop a reactant by itself. A window is where growth is self-limited, the metal's share of the deposit is within 9 at.% of the film's, the precursor doesn't go on depositing with its residues, and no foreign solid is named. One is named only if it's favoured at the end of every dose (in unlimited growth, of the precursor's), among the elements and the incomplete set of compounds, nearly all binary, that were calculated. The face also has to hold over one atom a nm² of each of its foreign elements, even if only in whole ligands, so a solid may be favoured within a window too. Of several, the one that gains most for each of its atoms is named, though another may be more stable. Where the cycles swing, and no solid passes that test in all of them, one that passes it in over half of them is named. Wherever growth passed those tests as self-limited, up to five cycles were also run with the precursor's dose 100 times as long, and likewise with that of any co-reactant with Al or Zn. The precursor's part of a deposit is its metal, and that co-reactant's is all the rest. Unless that part was then under 4.5 atoms a nm², or under 7.5 times the usual growth, whole runs followed with the dose 10 and 100 times as long, and one that swings gives its mean. A rise from one length to the next is steep if each usual dose's length adds over 0.15 atoms a nm², and over a quarter of the usual growth. Growth doesn't count as self-limited where that part passes 45 atoms a nm² (80 for the precursor on a metal, with a co-reactant of Si or B, or with one of Al or Zn where the precursor alone deposits under 0.15) with or after a steep rise, even if it then levels off. Where the hundredfold dose gave under 45, but over 13.5 and over 22.5 times the usual growth, a dose 1,000 times as long was run too, which counts only if its own rise is steep. All those runs start from the clean face, which a longer dose can poison sooner, so a rise can be missed. The amounts are given up to 400 °C, and not for the further runs. All four functionals put every checked deposition from a halide, a carbonyl or RuO4 too far uphill, by about half of its enthalpy's mean size, so a lack of growth, or etching, may be false even where they agree.", "doubt": "For this halide the functionals may err downhill. rev-vdW-DF2's enthalpy of NiCl2(g) → Ni(s) + Cl2(g) at 25 °C is 0.29 eV, 63% under CCSD(T)'s 0.78 (which uses the metal's measured sublimation), and optB88-vdW's is near it. So their growth, above all by the precursor alone, may be false or begin too cold. Any metal from the precursor by itself grows at this compound face's rates, though it would soon cover the face, so such growth may be false. In rev-vdW-DF2 NiCl2's dose is over 10,000 times its vapour pressure at 50 to 275 °C, so it would probably just condense there. The model doesn't let it, so any growth there may be false. In rev-vdW-DF2 at 275 to 400 °C a dose converts or removes nearly all of the main solid in the one layer within reach, so with a deeper reach it might go on. Near or below the simulated amounts of C*, DFT's layers rebuild the face or react, so their saturation is unsure, and a real face may go on reacting. Whether rev-vdW-DF2 has a window rests on which adsorbates are assumed to crowd each other.", "rev-vdW-DF2": {"outcomes": {"50 °C": "self-limited growth, off the film's composition", "75 to 150 °C": "self-limited growth, off the film's composition, with solid C favoured", "175 to 250 °C": "self-limited growth, off the film's composition", "275 °C": "self-limited growth, off the film's composition; a dose converts or removes nearly all of the main solid within reach, so the amounts may depend on that assumed depth", "300 °C": "self-limited growth; a dose converts or removes nearly all of the main solid within reach, so the amounts may depend on that assumed depth", "325 to 350 °C": "self-limited growth, with solid C favoured; a dose converts or removes nearly all of the main solid within reach, so the amounts may depend on that assumed depth", "375 °C": "self-limited growth, off the film's composition, with solid C favoured; a dose converts or removes nearly all of the main solid within reach, so the amounts may depend on that assumed depth", "400 °C": "unlimited growth, off the film's composition, with solid C favoured; a dose converts or removes nearly all of the main solid within reach, so the amounts may depend on that assumed depth", "425 to 650 °C": "unlimited growth, off the film's composition, with solid C favoured; a dose converts or removes nearly all of the main solid within reach, so the amounts may depend on that assumed depth; the co-reactant by itself, from the clean face, goes on depositing its own metal"}, "°C": [100, 150, 200, 250, 300, 350, 400], "Ni in a cycle": [4.9, 5.4, 4.6, 5.3, 13, 16, 20], "Al in a cycle": [0, 0.57, 1.1, 2.2, 13, 19, 33], "Ni from the precursor alone": [-0.015, 0, 0.073, 0.23, 0.45, 1.9, 7.8], "atoms from Al(CH3)3 alone, in one dose after a long exposure of the clean face": [0, 0, 0, 0.019, 0.01, 0.36, 3.6], "atoms a nm² in a cycle with longer doses of Al(CH3)3": {"375 °C": {"times as long": [1, 10, 100], "Ni": [17, 22, 29], "Al": [25, 45, 160]}}, "where_the_layer_swings_from_cycle_to_cycle_so_that_the_last_ones'_mean_is_given": "475 °C"}, "r²SCAN+rVV10": {"outcomes": {"50 to 75 °C": "self-limited growth, off the film's composition", "100 to 150 °C": "self-limited growth, off the film's composition, with solid C favoured", "175 to 200 °C": "self-limited growth, with solid C favoured", "225 to 250 °C": "self-limited growth, with solid C favoured; a dose converts or removes nearly all of the main solid within reach, so the amounts may depend on that assumed depth", "275 to 300 °C": "self-limited growth; a dose converts or removes nearly all of the main solid within reach, so the amounts may depend on that assumed depth", "325 °C": "unlimited growth, off the film's composition; a dose converts or removes nearly all of the main solid within reach, so the amounts may depend on that assumed depth", "350 °C": "unlimited growth, off the film's composition, with solid C favoured; a dose converts or removes nearly all of the main solid within reach, so the amounts may depend on that assumed depth", "375 to 650 °C": "unlimited growth, off the film's composition, with solid C favoured; a dose converts or removes nearly all of the main solid within reach, so the amounts may depend on that assumed depth; the co-reactant by itself, from the clean face, goes on depositing its own metal"}, "°C": [100, 150, 200, 250, 300, 350, 400], "Ni in a cycle": [4.8, 1.9, 5.8, 17, 23, 32, 35], "Al in a cycle": [0.23, 0.72, 5.8, 17, 31, 54, 120], "Ni from the precursor alone": [0.02, -0.016, 0.026, 0, 0, 0, 0], "atoms from Al(CH3)3 alone, in one dose after a long exposure of the clean face": [0, 0, 0, 0.039, 0.73, 6.6, 55]}, "optB88-vdW": {"outcomes": {"50 °C": "self-limited growth, off the film's composition", "75 to 175 °C": "self-limited growth, off the film's composition, with solid C favoured", "200 to 250 °C": "self-limited growth, off the film's composition", "275 °C": "self-limited growth, off the film's composition; a dose converts or removes nearly all of the main solid within reach, so the amounts may depend on that assumed depth", "300 °C": "self-limited growth; a dose converts or removes nearly all of the main solid within reach, so the amounts may depend on that assumed depth", "325 to 350 °C": "self-limited growth, with solid C favoured; a dose converts or removes nearly all of the main solid within reach, so the amounts may depend on that assumed depth", "375 to 400 °C": "self-limited growth, off the film's composition, with solid C favoured; a dose converts or removes nearly all of the main solid within reach, so the amounts may depend on that assumed depth", "425 °C": "growth, off the film's composition, with solid C favoured; a dose converts or removes nearly all of the main solid within reach, so the amounts may depend on that assumed depth; the co-reactant by itself, from the clean face, goes on depositing its own metal", "450 °C": "the cycles deposit an excess of the co-reactant's metal, off the film's composition, with solid C favoured; a dose converts or removes nearly all of the main solid within reach, so the amounts may depend on that assumed depth; the co-reactant by itself, from the clean face, goes on depositing its own metal", "475 to 650 °C": "unlimited growth, off the film's composition, with solid C favoured; a dose converts or removes nearly all of the main solid within reach, so the amounts may depend on that assumed depth; the co-reactant by itself, from the clean face, goes on depositing its own metal"}, "°C": [100, 150, 200, 250, 300, 350, 400], "Ni in a cycle": [4.5, 4.5, 5.1, 5.3, 13, 16, 19], "Al in a cycle": [0, 0.082, 0.66, 2.2, 13, 20, 32], "Ni from the precursor alone": [-0.027, 0.02, 0.017, 0.076, 0.17, 0.64, 2.0], "atoms from Al(CH3)3 alone, in one dose after a long exposure of the clean face": [0, 0, 0, 0, 0.02, 0.29, 2.7], "atoms a nm² in a cycle with longer doses of Al(CH3)3": {"400 °C": {"times as long": [1, 10, 100], "Ni": [19, 23, 29], "Al": [32, 68, 310]}}}, "RPBE": {"outcomes": {"50 to 100 °C": "self-limited growth, off the film's composition", "125 to 200 °C": "self-limited growth, off the film's composition, with solid C favoured", "225 °C": "self-limited growth, off the film's composition, with solid C favoured; a dose converts or removes nearly all of the main solid within reach, so the amounts may depend on that assumed depth", "250 to 325 °C": "self-limited growth, with solid C favoured; a dose converts or removes nearly all of the main solid within reach, so the amounts may depend on that assumed depth", "350 °C": "self-limited growth, off the film's composition, with solid C favoured; a dose converts or removes nearly all of the main solid within reach, so the amounts may depend on that assumed depth", "375 °C": "growth, off the film's composition, with solid C favoured; a dose converts or removes nearly all of the main solid within reach, so the amounts may depend on that assumed depth; the deposit rises steeply with a longer dose of Al(CH3)3, to several layers", "400 to 425 °C": "growth, off the film's composition, with solid C favoured; a dose converts or removes nearly all of the main solid within reach, so the amounts may depend on that assumed depth; the co-reactant by itself, from the clean face, goes on depositing its own metal", "450 °C": "the cycles deposit an excess of the co-reactant's metal, off the film's composition, with solid C favoured; a dose converts or removes nearly all of the main solid within reach, so the amounts may depend on that assumed depth; the co-reactant by itself, from the clean face, goes on depositing its own metal", "475 to 575 °C": "unlimited growth, off the film's composition, with solid C favoured; a dose converts or removes nearly all of the main solid within reach, so the amounts may depend on that assumed depth; the co-reactant by itself, from the clean face, goes on depositing its own metal", "600 to 650 °C": "the cycles deposit an excess of the co-reactant's metal, off the film's composition, with solid C favoured; a dose converts or removes nearly all of the main solid within reach, so the amounts may depend on that assumed depth; the co-reactant by itself, from the clean face, goes on depositing its own metal"}, "°C": [100, 150, 200, 250, 300, 350, 400], "Ni in a cycle": [1.4, 1.9, 2.4, 6.9, 16, 20, 23], "Al in a cycle": [0, 0.23, 1.5, 6.2, 18, 30, 39], "Ni from the precursor alone": [0.023, 0.02, 0, -0.018, 0.0079, 0, 0], "atoms from Al(CH3)3 alone, in one dose after a long exposure of the clean face": [0.0064, 0, 0.0058, 0.019, 0.22, 0.68, 6.3], "atoms a nm² in a cycle with longer doses of Al(CH3)3": {"325 °C": {"times as long": [1, 10, 100], "Ni": [18, 24, 30], "Al": [23, 42, 140]}, "350 °C": {"times as long": [1, 10, 100], "Ni": [20, 25, 31], "Al": [30, 64, 220]}, "375 °C": {"times as long": [1, 10, 100], "Ni": [22, 28, 31], "Al": [34, 99, 290]}}, "still_changing_in_the_last_cycle": "75 to 100 °C"}, "rev-vdW-DF2, if every adsorbate crowds every other": {"50 °C": "no growth of NiAl, with solid AlCl3 favoured", "75 °C": "no growth of NiAl, with solid NiCl2 favoured", "100 to 225 °C": "no growth of NiAl", "250 to 300 °C": "unlimited growth, off the film's composition, with solid NiCl2 favoured", "325 to 350 °C": "unlimited growth, off the film's composition", "375 °C": "unlimited growth", "400 °C": "unlimited growth, with solid C favoured; a dose converts or removes nearly all of the main solid within reach, so the amounts may depend on that assumed depth; the co-reactant by itself, from the clean face, goes on depositing its own metal", "425 to 450 °C": "unlimited growth, off the film's composition; the co-reactant by itself, from the clean face, goes on depositing its own metal", "475 °C": "unlimited growth, off the film's composition, with solid C favoured; the co-reactant by itself, from the clean face, goes on depositing its own metal", "500 to 575 °C": "unlimited growth, off the film's composition, with solid C favoured; a dose converts or removes nearly all of the main solid within reach, so the amounts may depend on that assumed depth; the co-reactant by itself, from the clean face, goes on depositing its own metal", "600 to 650 °C": "unlimited growth, off the film's composition; a dose converts or removes nearly all of the main solid within reach, so the amounts may depend on that assumed depth; the co-reactant by itself, from the clean face, goes on depositing its own metal"}, "rev-vdW-DF2, if a metal atom can join or leave the film with one halogen, as at a kink": {"50 °C": "self-limited growth, off the film's composition", "75 to 150 °C": "self-limited growth, off the film's composition, with solid C favoured", "175 to 225 °C": "self-limited growth, off the film's composition", "250 to 275 °C": "self-limited growth, off the film's composition; a dose converts or removes nearly all of the main solid within reach, so the amounts may depend on that assumed depth", "300 °C": "self-limited growth; a dose converts or removes nearly all of the main solid within reach, so the amounts may depend on that assumed depth", "325 to 350 °C": "unlimited growth, with solid C favoured; a dose converts or removes nearly all of the main solid within reach, so the amounts may depend on that assumed depth", "375 to 400 °C": "unlimited growth, off the film's composition, with solid C favoured; a dose converts or removes nearly all of the main solid within reach, so the amounts may depend on that assumed depth", "425 to 650 °C": "unlimited growth, off the film's composition, with solid C favoured; a dose converts or removes nearly all of the main solid within reach, so the amounts may depend on that assumed depth; the co-reactant by itself, from the clean face, goes on depositing its own metal"}}, "one_simulated_cycle": {"about": "Cycle 100 of rev-vdW-DF2's simulation at 300 °C, on each nm². Only the largest amounts are given.", "doses": [{"dose": "NiCl2", "gases_given_off_less_taken_up": {"NiCl2(g)": -12, "C2H4(g)": 4.3, "AlCl3(g)": 2.2, "[NiCl2]2(g)": -0.92, "Al(CH3)Cl2(g)": 0.87, "Cl2(g)": 0.077, "HCl(g)": 0.064}, "left_after_its_purge": {"Ni*": 12, "Cl*": 8.1, "AlCl3*": 3.4, "C*": 0.74, "NiCl2*": 0.076}, "change_in_solids": {"NiAl(s)": -7.5, "Ni(s)": 3.5, "Ni3Al(s)": 2.1}}, {"dose": "Al(CH3)3", "gases_given_off_less_taken_up": {"CH3(g)": 55, "Al(CH3)3(g)": -34, "Al(CH3)2Cl(g)": 16, "H2(g)": 6.4, "Al(CH3)Cl2(g)": 1.1, "CH4(g)": 0.92, "C2H4(g)": 0.85}, "left_after_its_purge": {"CH2*": 6.8, "C*": 2.4, "Ni*": 1.5, "Al(CH3)*": 1.4, "Al*": 0.06}, "change_in_solids": {"NiAl(s)": 20, "Ni(s)": -3.5, "Ni3Al(s)": -2.1, "Ni3Al4(s)": 0.024}}, {"dose": "H2", "gases_given_off_less_taken_up": {"H2(g)": -1.9, "CH4(g)": 0.41, "Al(CH3)3(g)": 0.01, "CH3(g)": 0.0092}, "left_after_its_purge": {"CH2*": 8.6, "Ni*": 1.1, "Al(CH3)*": 0.87, "C*": 0.73, "Al*": 0.09}, "change_in_solids": {"NiAl(s)": 0.45}}]}, "simulated_window_up_to_400_°C": {"rev-vdW-DF2": "300 °C", "r²SCAN+rVV10": "275 to 300 °C", "optB88-vdW": "300 °C", "RPBE": "none", "agreement": "The functionals disagree on whether there is one.", "rev-vdW-DF2, if every adsorbate crowds every other": "none", "rev-vdW-DF2, if the steps whose tops weren't found have no barrier": "300 °C", "rev-vdW-DF2, if a metal atom can join or leave the film with one halogen, as at a kink": "300 °C", "caveat": "Within rev-vdW-DF2's window, a long dose of the precursor by itself favours solid NiCl2. So it would condense at this pressure.", "solids_within_a_cycle": "At 300 °C rev-vdW-DF2 favours solid NiCl2 after NiCl2, by 0.06 eV an atom; and C after Al(CH3)3, by 1.59 eV an atom; and C after H2, by 0.76 eV an atom. The model keeps such atoms on top, for another dose to remove, so a real film may be less pure, or that solid.", "self-limited growth, without the window's other conditions": {"rev-vdW-DF2": "50 to 375 °C", "r²SCAN+rVV10": "50 to 300 °C", "optB88-vdW": "50 to 400 °C", "RPBE": "50 to 350 °C"}}}